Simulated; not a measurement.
{"material": "amorphous AlGaO₃ on GaAs", "family": "amorphous insulators on silicon, germanium and other cubic channels", "design": {"channel": "GaAs", "host": "Al", "guest": "Ga", "share": 0.5, "nitrogen": 0}, "what": "one periodic stack of amorphous AlGaO₃ and GaAs(001), with two interfaces", "formula": "Al31Ga79As40O105", "method": "A stack is periodic, with two abrupt interfaces on GaAs(001), and has no native oxide, interlayer, hydrogen or fixed charge. Both of the channel's faces end in Ga. The insulator has just enough extra anions to take the electrons of the faces' cut bonds. The insulator was melted and quenched between the faces by the learned potential PET-MAD, with every mass set to 25 u, under restraints that keep the channel whole, its back bonds free of anions, the anions apart and the film unpolarised. Then r²SCAN relaxed it for up to about eight steps at one k-point, with the channel's inner planes held, and lined up the two sides by the potentials at their atoms. The insulator's edges are medians over 6 cells of the glass alone, which PET-MAD quenched and r²SCAN relaxed. They are from PBE0 with 1/ε∞ of exact exchange, in one snapshot of PET-MAD's zero-point and 300 K vibrations. The channel's edges are HSE06's at r²SCAN's lattice, with the valence edge raised as spin–orbit coupling raises r²SCAN's. The code is our DFT code, but for the channel's lattice and spin–orbit shift and the glass's ε∞, which are VASP's.", "check_against_measurements": {"summary": "This method failed its check, against internal photoemission from one group on 12 channels and photoemission from seven groups on silicon. Between channels, a change in the insulator's conduction edge over the channel's valence edge was 0.68 eV off (root mean square), where 0.5 was allowed and predicting no change gives 0.70. A change of insulator was 0.69 eV off for electrons, against 0.64, and 0.87 for holes, against 0.92. Without silica, both were about twice as far off as predicting no change. Against internal photoemission, the conduction edges of insulators other than silica lay 0.5 eV too low on silicon, on average, and 0.5 eV too high on germanium. Barriers for holes were 0.7 eV too high on average, and Al₂O₃'s and HfO₂'s on silicon 0.9 to 2.3 eV too high. Nine of the alloy channels weren't compared, SiGe among them. The channel's gap, which the barrier for electrons subtracts, is unchecked, as are the density, the permittivity and the bonds.", "properties": {}}, "caveats": ["The potential feels no long-range field, and it sets where the ions near the interface end up, and so the interface's dipole. Melting eight pairs again in r²SCAN moved their mean barriers by up to 0.7 eV, and the standard errors leave that out.", "A stack has a gap if r²SCAN gives it over 0.3 eV at its one k-point. The others are averaged in, and the mean is unsound if they are the majority.", "By our own rule, a cell is partly crystallised if its cations' strongest Bragg peak is over half a perfect crystal's. Glassy ones have 0.15 to 0.4 of it, and some lie between.", "The hybrid's gaps of these glasses can miss those of real films by about 2 eV either way. Silica's is 9.9 eV against a measured 8.9 (Afanas'ev and Stesmans, 2000)."], "against_photoemission": "This very pair wasn't compared. In the check's Al₂O₃ on GaAs, the insulator's conduction edge over the channel's valence edge is 0.12 eV below one group's measured value, and the barrier for holes is 1.19 eV above what follows from that group's gap of the insulator. In the check's AlLaO₃ on GaAs, the insulator's conduction edge over the channel's valence edge is 0.48 eV above one group's measured value, and the barrier for holes is 0.13 eV below what follows from that group's gap of the insulator. This design may miss by another amount.", "this_stack": {"electron_barrier_ev": 0.975, "hole_barrier_ev": 3.62, "r2scan_gap_at_one_k_point_ev": 1.738}, "mean_of_all_stacks": {"electron_barrier_ev": 0.803, "hole_barrier_ev": 3.793, "percent_with_a_gap": 90.0}, "partly_crystallised": false, "strongest_bragg_peak_of_the_cations": 0.197, "mean_atom_of_the_channel_faces": {"bonds_to_insulator_anions": 2.125, "bonds_to_insulator_cations": 0.188, "bonds_along_the_face": 0.0, "share_with_under_four_bonds": 0.0}, "largest_force_left_ev_angstrom": 0.073, "quench_ps": 13.8, "structure_from_learned_potential": {"lattice_angstrom": [[11.336, 0.0, 0.0], [0.0, 11.336, 0.0], [0.0, 0.0, 31.741]], "sites_fractional": [["Ga", 0.029, 0.0122, 0.4535], ["Ga", 0.2357, 0.2489, 0.4451], ["Ga", 0.038, 0.54, 0.4435], ["Ga", 0.249, 0.7463, 0.4415], ["Ga", 0.5255, 0.0187, 0.447], ["Ga", 0.7485, 0.2396, 0.4482], ["Ga", 0.5346, 0.5303, 0.4496], ["Ga", 0.74, 0.7492, 0.4484], ["As", 0.1284, 0.3848, 0.4004], ["As", 0.3797, 0.1313, 0.4053], ["As", 0.1258, 0.881, 0.4019], ["As", 0.383, 0.6202, 0.4018], ["As", 0.6361, 0.3817, 0.4049], ["As", 0.8841, 0.1199, 0.4064], ["As", 0.62, 0.8731, 0.4012], ["As", 0.8753, 0.6296, 0.4042], ["Ga", 0.9983, 0.2497, 0.3586], ["Ga", 0.2539, 0.0036, 0.3583], ["Ga", 0.9987, 0.755, 0.3582], ["Ga", 0.2576, 0.5019, 0.356], ["Ga", 0.5044, 0.2573, 0.3592], ["Ga", 0.7529, 0.999, 0.3594], ["Ga", 0.4968, 0.7511, 0.3569], ["Ga", 0.7558, 0.5017, 0.3578], ["As", 0.125, 0.125, 0.3125], ["As", 0.375, 0.375, 0.3125], ["As", 0.125, 0.625, 0.3125], ["As", 0.375, 0.875, 0.3125], ["As", 0.625, 0.125, 0.3125], ["As", 0.875, 0.375, 0.3125], ["As", 0.625, 0.625, 0.3125], ["As", 0.875, 0.875, 0.3125], ["Ga", 0.0, 0.0, 0.2679], ["Ga", 0.25, 0.25, 0.2679], ["Ga", 0.0, 0.5, 0.2679], ["Ga", 0.25, 0.75, 0.2679], ["Ga", 0.5, 0.0, 0.2679], ["Ga", 0.75, 0.25, 0.2679], ["Ga", 0.5, 0.5, 0.2679], ["Ga", 0.75, 0.75, 0.2679], ["As", 0.125, 0.375, 0.2232], ["As", 0.375, 0.125, 0.2232], ["As", 0.125, 0.875, 0.2232], ["As", 0.375, 0.625, 0.2232], ["As", 0.625, 0.375, 0.2232], ["As", 0.875, 0.125, 0.2232], ["As", 0.625, 0.875, 0.2232], ["As", 0.875, 0.625, 0.2232], ["Ga", 0.0, 0.25, 0.1786], ["Ga", 0.25, 0.0, 0.1786], ["Ga", 0.0, 0.75, 0.1786], ["Ga", 0.25, 0.5, 0.1786], ["Ga", 0.5, 0.25, 0.1786], ["Ga", 0.75, 0.0, 0.1786], ["Ga", 0.5, 0.75, 0.1786], ["Ga", 0.75, 0.5, 0.1786], ["As", 0.125, 0.125, 0.1339], ["As", 0.375, 0.375, 0.1339], ["As", 0.125, 0.625, 0.1339], ["As", 0.375, 0.875, 0.1339], ["As", 0.625, 0.125, 0.1339], ["As", 0.875, 0.375, 0.1339], ["As", 0.625, 0.625, 0.1339], ["As", 0.875, 0.875, 0.1339], ["Ga", 0.0047, 0.9997, 0.0896], ["Ga", 0.2567, 0.2474, 0.0891], ["Ga", 0.9971, 0.5019, 0.0911], ["Ga", 0.2531, 0.7504, 0.0878], ["Ga", 0.5075, 0.9929, 0.088], ["Ga", 0.751, 0.248, 0.0893], ["Ga", 0.5019, 0.4934, 0.0861], ["Ga", 0.7497, 0.7473, 0.0898], ["As", 0.1385, 0.392, 0.0499], ["As", 0.3833, 0.1188, 0.0419], ["As", 0.1351, 0.8872, 0.0437], ["As", 0.379, 0.6272, 0.0408], ["As", 0.6408, 0.3736, 0.0416], ["As", 0.8794, 0.1205, 0.0448], ["As", 0.6441, 0.8758, 0.0433], ["As", 0.8724, 0.624, 0.045], ["Ga", 0.003, 0.271, 0.0143], ["Ga", 0.2867, 0.9775, 0.9936], ["Ga", 0.9913, 0.7671, 0.0067], ["Ga", 0.2122, 0.5496, 0.9992], ["Ga", 0.5493, 0.2084, 0.0041], ["Ga", 0.782, 0.9922, 0.9914], ["Ga", 0.5051, 0.7661, 0.0004], ["Ga", 0.7793, 0.4951, 0.9903], ["O", 0.4134, 0.7389, 0.6961], ["O", 0.2354, 0.2972, 0.8993], ["O", 0.9202, 0.0941, 0.6325], ["O", 0.0885, 0.7493, 0.5578], ["O", 0.3754, 0.8642, 0.788], ["O", 0.0068, 0.0594, 0.7887], ["Al", 0.9988, 0.4018, 0.7491], ["Ga", 0.3305, 0.8723, 0.6747], ["Al", 0.8424, 0.6096, 0.6829], ["Al", 0.5882, 0.3442, 0.693], ["O", 0.6239, 0.4637, 0.5618], ["O", 0.9915, 0.9759, 0.6996], ["O", 0.7801, 0.7869, 0.8972], ["Al", 0.9784, 0.9448, 0.6407], ["Al", 0.1576, 0.1829, 0.9249], ["O", 0.9237, 0.7081, 0.7174], ["Al", 0.1439, 0.7324, 0.9256], ["O", 0.3674, 0.8424, 0.4604], ["Ga", 0.6448, 0.5124, 0.6185], ["Al", 0.4343, 0.8168, 0.9159], ["Al", 0.211, 0.0458, 0.6064], ["Ga", 0.3238, 0.6951, 0.5648], ["Ga", 0.539, 0.6409, 0.6853], ["O", 0.4569, 0.7384, 0.8625], ["Ga", 0.9386, 0.3578, 0.8433], ["O", 0.265, 0.5701, 0.5323], ["O", 0.1048, 0.607, 0.8969], ["Al", 0.942, 0.6796, 0.7714], ["O", 0.5854, 0.3563, 0.6381], ["O", 0.5079, 0.9545, 0.9078], ["O", 0.5239, 0.7003, 0.7707], ["O", 0.4122, 0.1877, 0.6327], ["O", 0.782, 0.0785, 0.7497], ["Al", 0.7529, 0.5787, 0.8295], ["O", 0.8045, 0.2228, 0.5864], ["Ga", 0.6916, 0.6512, 0.9217], ["Ga", 0.9554, 0.5485, 0.9035], ["O", 0.9209, 0.482, 0.7094], ["O", 0.8562, 0.4416, 0.5584], ["Ga", 0.5443, 0.5443, 0.7686], ["O", 0.2569, 0.0819, 0.7718], ["O", 0.9067, 0.651, 0.6298], ["Al", 0.8712, 0.3552, 0.6811], ["O", 0.3744, 0.5361, 0.9003], ["Ga", 0.0534, 0.8252, 0.7128], ["O", 0.966, 0.3458, 0.636], ["Ga", 0.6409, 0.14, 0.7543], ["O", 0.6353, 0.1127, 0.8778], ["O", 0.8111, 0.3025, 0.4981], ["O", 0.6268, 0.0577, 0.6283], ["O", 0.0953, 0.0954, 0.8831], ["O", 0.3164, 0.2118, 0.7118], ["Al", 0.9593, 0.2211, 0.6033], ["Al", 0.2323, 0.4802, 0.9023], ["Ga", 0.4941, 0.2873, 0.5959], ["O", 0.6399, 0.1308, 0.4691], ["O", 0.0343, 0.2165, 0.9577], ["O", 0.6195, 0.8898, 0.8258], ["O", 0.2307, 0.0514, 0.9442], ["O", 0.3793, 0.3967, 0.5805], ["Al", 0.4984, 0.7939, 0.8128], ["Al", 0.6238, 0.3472, 0.9224], ["O", 0.1214, 0.1458, 0.4694], ["O", 0.0185, 0.951, 0.5091], ["O", 0.4405, 0.9904, 0.6951], ["O", 0.6414, 0.6033, 0.8671], ["O", 0.282, 0.8419, 0.5438], ["O", 0.9047, 0.9253, 0.8491], ["O", 0.4682, 0.494, 0.8156], ["O", 0.5278, 0.2352, 0.9453], ["O", 0.1285, 0.659, 0.4697], ["Ga", 0.3434, 0.506, 0.6268], ["Ga", 0.346, 0.4292, 0.5241], ["O", 0.1601, 0.9198, 0.8361], ["O", 0.367, 0.0346, 0.8518], ["Al", 0.8939, 0.8854, 0.9176], ["O", 0.0252, 0.4746, 0.4979], ["O", 0.6947, 0.6573, 0.6879], ["O", 0.7873, 0.4736, 0.647], ["O", 0.344, 0.2805, 0.8102], ["Ga", 0.7731, 0.053, 0.6069], ["O", 0.2802, 0.4042, 0.6619], ["O", 0.2046, 0.4654, 0.8434], ["Ga", 0.1573, 0.1861, 0.5255], ["O", 0.3951, 0.8659, 0.9746], ["O", 0.5543, 0.1908, 0.7052], ["Ga", 0.1797, 0.952, 0.8956], ["Al", 0.941, 0.3641, 0.5219], ["O", 0.17, 0.1778, 0.63], ["Al", 0.28, 0.2531, 0.6578], ["O", 0.079, 0.963, 0.5966], ["Ga", 0.2443, 0.2503, 0.761], ["O", 0.8956, 0.3784, 0.9862], ["Ga", 0.7688, 0.8372, 0.8412], ["O", 0.1983, 0.4581, 0.9552], ["O", 0.8815, 0.8601, 0.9754], ["Al", 0.9157, 0.306, 0.9385], ["O", 0.5117, 0.9854, 0.5066], ["O", 0.2707, 0.8141, 0.9098], ["O", 0.5698, 0.362, 0.8726], ["O", 0.6234, 0.2852, 0.7861], ["O", 0.2749, 0.6171, 0.7722], ["Ga", 0.398, 0.0812, 0.7398], ["O", 0.4754, 0.4576, 0.4944], ["O", 0.3108, 0.9445, 0.6263], ["O", 0.6813, 0.6638, 0.5927], ["Al", 0.7456, 0.368, 0.7677], ["Ga", 0.9342, 0.1005, 0.7334], ["O", 0.7357, 0.3349, 0.7132], ["O", 0.8128, 0.8811, 0.4668], ["O", 0.1184, 0.6858, 0.9785], ["O", 0.9646, 0.2589, 0.7176], ["Ga", 0.09, 0.6898, 0.6139], ["O", 0.8289, 0.0276, 0.9265], ["O", 0.5283, 0.4786, 0.7163], ["O", 0.0679, 0.8063, 0.6536], ["O", 0.0237, 0.5493, 0.7819], ["Al", 0.4784, 0.5777, 0.8647], ["O", 0.888, 0.3538, 0.7875], ["Al", 0.2865, 0.9751, 0.811], ["O", 0.2229, 0.0595, 0.5498], ["Ga", 0.9251, 0.4884, 0.6075], ["O", 0.7023, 0.5094, 0.7838], ["Al", 0.5136, 0.093, 0.6603], ["O", 0.8375, 0.8897, 0.6217], ["O", 0.6442, 0.6379, 0.4803], ["O", 0.5148, 0.0746, 0.7826], ["O", 0.5538, 0.7257, 0.9443], ["O", 0.1559, 0.385, 0.7592], ["O", 0.0486, 0.8541, 0.9155], ["O", 0.0268, 0.2559, 0.5509], ["O", 0.4936, 0.5737, 0.6345], ["Ga", 0.5004, 0.3326, 0.8234], ["Ga", 0.4197, 0.8552, 0.5133], ["Al", 0.0212, 0.9161, 0.8112], ["O", 0.8816, 0.1974, 0.8551], ["Ga", 0.1015, 0.6014, 0.5292], ["O", 0.7692, 0.2693, 0.9233], ["Ga", 0.6166, 0.623, 0.5395], ["O", 0.6577, 0.4833, 0.9484], ["Ga", 0.5266, 0.0199, 0.8466], ["Al", 0.5656, 0.0833, 0.9292], ["O", 0.2668, 0.6533, 0.6169], ["Ga", 0.7245, 0.3308, 0.5526], ["Al", 0.2256, 0.3125, 0.8453], ["Ga", 0.3315, 0.7447, 0.7484], ["O", 0.9891, 0.3851, 0.8999], ["O", 0.2602, 0.3014, 0.5021], ["Ga", 0.6299, 0.087, 0.5259], ["O", 0.0853, 0.2694, 0.8265], ["O", 0.8195, 0.7082, 0.8079], ["O", 0.8464, 0.5998, 0.9425], ["O", 0.2219, 0.8415, 0.7185], ["Ga", 0.8594, 0.8979, 0.5205], ["O", 0.0691, 0.5411, 0.5863], ["O", 0.4768, 0.7188, 0.5427], ["O", 0.0315, 0.806, 0.7748], ["O", 0.7587, 0.0108, 0.5479], ["Al", 0.7827, 0.1393, 0.8916], ["Al", 0.8116, 0.7497, 0.5986], ["O", 0.8428, 0.7586, 0.5455], ["Al", 0.1765, 0.5206, 0.7919], ["O", 0.8698, 0.5088, 0.8542], ["Al", 0.1314, 0.9039, 0.5475], ["Al", 0.0149, 0.135, 0.8373], ["O", 0.6376, 0.0726, 0.9787], ["O", 0.5841, 0.228, 0.5516]]}, "structure_after_r2scan": {"lattice_angstrom": [[11.336, 0.0, 0.0], [0.0, 11.336, 0.0], [0.0, 0.0, 31.741]], "sites_fractional": [["Ga", 0.0189, 0.0081, 0.4522], ["Ga", 0.2289, 0.244, 0.445], ["Ga", 0.0327, 0.5362, 0.4423], ["Ga", 0.243, 0.7439, 0.4405], ["Ga", 0.5163, 0.0124, 0.4454], ["Ga", 0.7377, 0.237, 0.4461], ["Ga", 0.5259, 0.5279, 0.4484], ["Ga", 0.734, 0.7462, 0.4468], ["As", 0.1246, 0.3813, 0.4002], ["As", 0.3743, 0.1293, 0.4049], ["As", 0.1205, 0.8795, 0.4015], ["As", 0.3774, 0.6184, 0.4011], ["As", 0.6297, 0.3812, 0.4037], ["As", 0.878, 0.1194, 0.4058], ["As", 0.6154, 0.8709, 0.4001], ["As", 0.8714, 0.6268, 0.4037], ["Ga", 0.9956, 0.2474, 0.3583], ["Ga", 0.2511, 0.0012, 0.3582], ["Ga", 0.996, 0.7518, 0.3579], ["Ga", 0.254, 0.4986, 0.3558], ["Ga", 0.5007, 0.2547, 0.3589], ["Ga", 0.7501, 0.9968, 0.359], ["Ga", 0.4936, 0.7479, 0.3563], ["Ga", 0.753, 0.4996, 0.3573], ["As", 0.125, 0.125, 0.3125], ["As", 0.375, 0.375, 0.3125], ["As", 0.125, 0.625, 0.3125], ["As", 0.375, 0.875, 0.3125], ["As", 0.625, 0.125, 0.3125], ["As", 0.875, 0.375, 0.3125], ["As", 0.625, 0.625, 0.3125], ["As", 0.875, 0.875, 0.3125], ["Ga", 0.0, 0.0, 0.2679], ["Ga", 0.25, 0.25, 0.2679], ["Ga", 0.0, 0.5, 0.2679], ["Ga", 0.25, 0.75, 0.2679], ["Ga", 0.5, 0.0, 0.2679], ["Ga", 0.75, 0.25, 0.2679], ["Ga", 0.5, 0.5, 0.2679], ["Ga", 0.75, 0.75, 0.2679], ["As", 0.125, 0.375, 0.2232], ["As", 0.375, 0.125, 0.2232], ["As", 0.125, 0.875, 0.2232], ["As", 0.375, 0.625, 0.2232], ["As", 0.625, 0.375, 0.2232], ["As", 0.875, 0.125, 0.2232], ["As", 0.625, 0.875, 0.2232], ["As", 0.875, 0.625, 0.2232], ["Ga", 0.0, 0.25, 0.1786], ["Ga", 0.25, 0.0, 0.1786], ["Ga", 0.0, 0.75, 0.1786], ["Ga", 0.25, 0.5, 0.1786], ["Ga", 0.5, 0.25, 0.1786], ["Ga", 0.75, 0.0, 0.1786], ["Ga", 0.5, 0.75, 0.1786], ["Ga", 0.75, 0.5, 0.1786], ["As", 0.125, 0.125, 0.1339], ["As", 0.375, 0.375, 0.1339], ["As", 0.125, 0.625, 0.1339], ["As", 0.375, 0.875, 0.1339], ["As", 0.625, 0.125, 0.1339], ["As", 0.875, 0.375, 0.1339], ["As", 0.625, 0.625, 0.1339], ["As", 0.875, 0.875, 0.1339], ["Ga", 0.002, 0.0017, 0.0896], ["Ga", 0.2549, 0.2482, 0.0889], ["Ga", 0.9958, 0.5024, 0.0909], ["Ga", 0.2512, 0.7512, 0.0877], ["Ga", 0.5036, 0.9952, 0.0879], ["Ga", 0.7492, 0.2496, 0.0893], ["Ga", 0.4987, 0.4957, 0.0863], ["Ga", 0.7486, 0.7479, 0.0896], ["As", 0.1344, 0.39, 0.0488], ["As", 0.3773, 0.118, 0.0407], ["As", 0.1302, 0.887, 0.0435], ["As", 0.3722, 0.625, 0.04], ["As", 0.6345, 0.3735, 0.0414], ["As", 0.8738, 0.1203, 0.0445], ["As", 0.6364, 0.8738, 0.0432], ["As", 0.8678, 0.6217, 0.0444], ["Ga", 0.9954, 0.2716, 0.0134], ["Ga", 0.2775, 0.9755, 0.9925], ["Ga", 0.9846, 0.7671, 0.0072], ["Ga", 0.2024, 0.5471, 0.9983], ["Ga", 0.543, 0.2082, 0.0036], ["Ga", 0.7704, 0.9896, 0.9931], ["Ga", 0.4961, 0.7643, 0.9999], ["Ga", 0.7691, 0.4923, 0.99], ["O", 0.4034, 0.7354, 0.6954], ["O", 0.2223, 0.2948, 0.8981], ["O", 0.9072, 0.0887, 0.6286], ["O", 0.0766, 0.7446, 0.5568], ["O", 0.3615, 0.8608, 0.7873], ["O", 0.9977, 0.0577, 0.7866], ["Al", 0.9865, 0.3996, 0.7475], ["Ga", 0.3203, 0.8666, 0.6731], ["Al", 0.8298, 0.6059, 0.681], ["Al", 0.5761, 0.3411, 0.6916], ["O", 0.6113, 0.4619, 0.5595], ["O", 0.978, 0.9729, 0.6975], ["O", 0.7697, 0.7852, 0.8962], ["Al", 0.9674, 0.941, 0.6388], ["Al", 0.1458, 0.1795, 0.9239], ["O", 0.9091, 0.7052, 0.7156], ["Al", 0.1317, 0.7307, 0.9251], ["O", 0.3633, 0.8402, 0.4583], ["Ga", 0.6326, 0.5089, 0.6166], ["Al", 0.4219, 0.816, 0.9159], ["Al", 0.2036, 0.0385, 0.6058], ["Ga", 0.3136, 0.6921, 0.5638], ["Ga", 0.5261, 0.6349, 0.684], ["O", 0.4435, 0.7373, 0.8621], ["Ga", 0.9242, 0.3556, 0.842], ["O", 0.2559, 0.5654, 0.5318], ["O", 0.0919, 0.6058, 0.896], ["Al", 0.928, 0.6779, 0.7696], ["O", 0.5736, 0.3533, 0.6366], ["O", 0.4944, 0.9543, 0.9075], ["O", 0.5107, 0.6969, 0.7707], ["O", 0.4047, 0.1818, 0.6319], ["O", 0.7714, 0.0795, 0.7487], ["Al", 0.7399, 0.5781, 0.8286], ["O", 0.7845, 0.2183, 0.5839], ["Ga", 0.6802, 0.6482, 0.9211], ["Ga", 0.9428, 0.546, 0.9025], ["O", 0.9113, 0.4792, 0.7068], ["O", 0.8438, 0.4369, 0.5569], ["Ga", 0.5295, 0.5409, 0.768], ["O", 0.2452, 0.079, 0.7705], ["O", 0.8951, 0.6465, 0.6278], ["Al", 0.8589, 0.3518, 0.6796], ["O", 0.361, 0.535, 0.8995], ["Ga", 0.0405, 0.8217, 0.7111], ["O", 0.9505, 0.3386, 0.6337], ["Ga", 0.6291, 0.1381, 0.7534], ["O", 0.6232, 0.1106, 0.8772], ["O", 0.7974, 0.3018, 0.496], ["O", 0.6153, 0.0474, 0.6266], ["O", 0.0822, 0.0937, 0.8817], ["O", 0.312, 0.212, 0.7122], ["Al", 0.9365, 0.2177, 0.5999], ["Al", 0.2184, 0.4801, 0.9012], ["Ga", 0.483, 0.2817, 0.5946], ["O", 0.6307, 0.1267, 0.4668], ["O", 0.0236, 0.2142, 0.9567], ["O", 0.6063, 0.8874, 0.8255], ["O", 0.2183, 0.0482, 0.9431], ["O", 0.369, 0.3919, 0.5793], ["Al", 0.4853, 0.7919, 0.8122], ["Al", 0.6134, 0.345, 0.9216], ["O", 0.1136, 0.1404, 0.4682], ["O", 0.0094, 0.947, 0.5082], ["O", 0.4266, 0.9875, 0.6937], ["O", 0.6286, 0.601, 0.8663], ["O", 0.2696, 0.8355, 0.5404], ["O", 0.8922, 0.9255, 0.8454], ["O", 0.455, 0.4919, 0.8157], ["O", 0.5182, 0.2339, 0.9449], ["O", 0.1224, 0.6548, 0.4685], ["Ga", 0.3314, 0.501, 0.6253], ["Ga", 0.3363, 0.4246, 0.523], ["O", 0.147, 0.9173, 0.8349], ["O", 0.3554, 0.033, 0.8502], ["Al", 0.8805, 0.8823, 0.9192], ["O", 0.0141, 0.4717, 0.4966], ["O", 0.6817, 0.6514, 0.6864], ["O", 0.7754, 0.4703, 0.645], ["O", 0.3302, 0.2797, 0.8096], ["Ga", 0.7603, 0.0436, 0.6043], ["O", 0.2716, 0.3983, 0.6607], ["O", 0.1899, 0.4638, 0.8422], ["Ga", 0.145, 0.1811, 0.5247], ["O", 0.3852, 0.8627, 0.9742], ["O", 0.5476, 0.1864, 0.7031], ["Ga", 0.1647, 0.9492, 0.8947], ["Al", 0.928, 0.3615, 0.5198], ["O", 0.1666, 0.1654, 0.6326], ["Al", 0.2741, 0.247, 0.6579], ["O", 0.0712, 0.9564, 0.5959], ["Ga", 0.234, 0.2481, 0.7604], ["O", 0.887, 0.3774, 0.9853], ["Ga", 0.7577, 0.8368, 0.8404], ["O", 0.1839, 0.4574, 0.9539], ["O", 0.8716, 0.8592, 0.9762], ["Al", 0.9047, 0.3032, 0.9379], ["O", 0.5046, 0.9793, 0.5049], ["O", 0.2581, 0.8126, 0.9093], ["O", 0.5604, 0.3571, 0.8715], ["O", 0.6083, 0.2849, 0.784], ["O", 0.2627, 0.6122, 0.7699], ["Ga", 0.3867, 0.0773, 0.739], ["O", 0.4623, 0.4493, 0.4911], ["O", 0.3031, 0.9325, 0.6235], ["O", 0.6702, 0.6601, 0.5912], ["Al", 0.7317, 0.3674, 0.7664], ["Ga", 0.9237, 0.0982, 0.732], ["O", 0.7234, 0.3358, 0.7118], ["O", 0.8103, 0.8782, 0.464], ["O", 0.1102, 0.6855, 0.9781], ["O", 0.9516, 0.2567, 0.7162], ["Ga", 0.0785, 0.685, 0.6126], ["O", 0.8184, 0.0251, 0.9247], ["O", 0.5147, 0.4745, 0.7155], ["O", 0.0545, 0.8011, 0.6524], ["O", 0.0113, 0.5479, 0.7795], ["Al", 0.4657, 0.5773, 0.8644], ["O", 0.8745, 0.3541, 0.7859], ["Al", 0.2735, 0.9728, 0.8101], ["O", 0.2127, 0.0558, 0.5493], ["Ga", 0.9131, 0.4835, 0.6059], ["O", 0.6884, 0.5082, 0.783], ["Al", 0.5053, 0.087, 0.6594], ["O", 0.8278, 0.8834, 0.6189], ["O", 0.6347, 0.6357, 0.4789], ["O", 0.5036, 0.0712, 0.781], ["O", 0.5436, 0.7242, 0.9436], ["O", 0.1433, 0.3816, 0.758], ["O", 0.0345, 0.8509, 0.9144], ["O", 0.0111, 0.2503, 0.5489], ["O", 0.4813, 0.5703, 0.6329], ["Ga", 0.4873, 0.3304, 0.823], ["Ga", 0.4106, 0.8509, 0.5118], ["Al", 0.0094, 0.9135, 0.8089], ["O", 0.8669, 0.195, 0.8527], ["Ga", 0.0926, 0.5967, 0.5282], ["O", 0.7585, 0.2666, 0.9221], ["Ga", 0.6076, 0.6218, 0.5379], ["O", 0.6475, 0.4808, 0.9473], ["Ga", 0.5145, 0.0171, 0.8469], ["Al", 0.5549, 0.0819, 0.9291], ["O", 0.2553, 0.6484, 0.6158], ["Ga", 0.7094, 0.3287, 0.5497], ["Al", 0.2105, 0.311, 0.8444], ["Ga", 0.3191, 0.7418, 0.7474], ["O", 0.9753, 0.3827, 0.8986], ["O", 0.2485, 0.2971, 0.502], ["Ga", 0.6191, 0.0846, 0.5238], ["O", 0.0708, 0.2673, 0.8254], ["O", 0.8065, 0.7068, 0.8066], ["O", 0.8351, 0.5981, 0.9417], ["O", 0.2101, 0.837, 0.7164], ["Ga", 0.8499, 0.8933, 0.5185], ["O", 0.058, 0.5356, 0.5853], ["O", 0.4664, 0.7147, 0.5415], ["O", 0.0199, 0.8029, 0.7726], ["O", 0.7477, 0.0056, 0.5452], ["Al", 0.7712, 0.1363, 0.8903], ["Al", 0.8014, 0.744, 0.596], ["O", 0.8282, 0.7525, 0.5424], ["Al", 0.1633, 0.518, 0.7905], ["O", 0.8574, 0.5082, 0.8529], ["Al", 0.1211, 0.8992, 0.5464], ["Al", 0.0008, 0.1321, 0.8358], ["O", 0.629, 0.0717, 0.9782], ["O", 0.5691, 0.2242, 0.5493]]}, "definitions": "The barrier for holes is the channel's valence edge less the insulator's, and that for electrons is the insulator's conduction edge less the channel's. By our own rule, the glass's valence edge passes over one filled level for every 20 anions, which in oxides usually puts it 0.2 to 0.7 eV under the highest, and with nitrogen can put it further. Its conduction edge passes over up to as many empty levels that are spread over fewer than ten atoms.", "run_times": ["r²SCAN and HSE06 on the channel's crystal in our DFT code (8 atoms): 46 s on 16 vCPUs (Intel Xeon).", "melt, quench and vibrations of the glass with PET-MAD, 6 runs (125 atoms): 2,563 to 3,198 s each on 4 vCPUs (AMD EPYC).", "r²SCAN relaxation of the glass in our DFT code, 6 runs (125 atoms): 83 to 258 s each on 16 vCPUs (AMD EPYC).", "levels of the glass in our DFT code, once with HSE06 and twice with dielectric-dependent PBE0, 6 runs (125 atoms): 264 to 330 s each on 16 vCPUs (AMD EPYC).", "melt and quench of the insulator on the channel with PET-MAD, 10 runs (255 atoms): 643 to 1,716 s each on 16 vCPUs (AMD EPYC, Intel Xeon).", "r²SCAN relaxation of the stack in our DFT code, 10 runs (255 atoms): 198 to 668 s each on 16 vCPUs (AMD EPYC, Intel Xeon)."]}